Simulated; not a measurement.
{"formula": "CoRuF6", "space_group": "R-3", "property": "effective masses", "method": {"name": "r²SCAN+U without spin–orbit coupling or phonons, as the bare bands' conductivity masses, averaged over each edge's carriers at 300 K", "program": "The DFT code and BoltzTraP2 26.3.1"}, "notes": ["A carrier's mass is the harmonic mean over directions.", "The distance to the next band is the least at one k-point, among the states within 0.1 eV of the edge.", "The masses are averaged over magnetic domains.", "The moments are held in their order, which a real crystal may have lost at 300 K. Another order, even of nearly the same energy, can halve or double a heavy mass.", "These masses can depend strongly on the U, and with the same U two codes differed by a quarter in one of our tests. Real carriers in such a crystal may hop as small polarons, which are left out.", "The remaining notes are on the crystal's structure and ground state.", "r²SCAN+U can choose the wrong magnetic order, or give one to a crystal that really has none."], "caution": "Some of these results are doubtful; see the notes after them.", "structure": {"cell": {"a": 5.019, "c": 13.707}, "sites": [["Co", "3a", 0, 0, 0], ["Ru", "3b", 0, 0, 0.5], ["F", "18f", 0.0125, 0.3645, 0.2487]], "relaxed_in": "r²SCAN+U (U = 2.3 eV on Co)", "starting_structure": "a calculated one, made by putting other elements into a structure from the Materials Project or the Crystallography Open Database and relaxing it with the learned potential PET-OMat"}, "values": {"electron_mass_mₑ": 21, "electron_masses_by_direction_mₑ": {"in the ab plane": 17, "along c": 36}, "electron_density_of_states_mass_mₑ": 19, "effective_density_of_conduction_states_at_300_K_per_cm3": 2e+21, "distance_to_the_next_conduction_band_of_its_spin_eV": 0.0, "hole_mass_mₑ": 27, "hole_masses_by_direction_mₑ": {"in the ab plane": 32, "along c": 22}, "hole_density_of_states_mass_mₑ": 18, "effective_density_of_valence_states_at_300_K_per_cm3": 1.9e+21, "distance_to_the_next_valence_band_of_its_spin_eV": 0.53}, "ground_state": {"method": "r²SCAN+U", "program": "dft", "energy_above_hull_meV_per_atom": 0, "magnetic_order": "antiferromagnetic"}, "notes_on_the_results": {"notes": ["The gap of these bands, 0.66 eV, is well under HSE06's, 2.39, but HSE06 can overstate the gaps of such compounds, so either may be the nearer.", "The magnetic cell is twice as large as the crystal's primitive cell. That folds the bands, so the next band can be the same one, brought from another wavevector.", "The remaining notes are on the crystal's structure and ground state.", "In its magnetic order, a distortion strains the crystal by up to 0.5% and shifts atoms by up to 0.03 Å, which is averaged out in the structure that is given.", "The crystal has moments on Ru, which has no U, and in our tests on such compounds the gap in r²SCAN+U was typically a third of HSE06's.", "The ground state leaves out spin–orbit coupling, which is strong on Ru, and can change or remove the moments, and with them the order and any gap."], "on_the_method": {"known_error": "We have no test on magnets or on bands as narrow as its electrons' and holes', whose masses depend strongly on the functional and the U, and whose real carriers often hop as small polarons."}}, "run_times": {"this_property": ["r²SCAN+U single point with band energies, 5 runs (16 atoms, 256 k-points, spin-polarised): from 54 s (bands at 132 k-points) to 97 s (bands at 320 k-points) on 16 vCPUs, summing to 6.2 min.", "BoltzTraP2, band interpolation and Boltzmann transport (16 atoms, 6 bands, 223 irreducible k-points): 5 s on 4 vCPUs (AMD EPYC).", "Together these used 1.7 vCPU-hours."]}}